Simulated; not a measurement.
{"subject": "A step of wet etching: the Ge–Si bond of GeH₂F–SiH₃, attacked in water by peracetic acid, as an oxidant, with 3 further water molecules", "context": "The cluster is a free molecule that stands for one site of SiGe, with no lattice to hold it. The etchant is met in mixtures of HF, H₂O₂ and acetic acid. Clusters and etchants are crossed systematically, so this needn't be a workable etch, and one step's rate isn't a film's etch rate.", "cluster_smiles": "[F][GeH2:1][SiH3:2]", "etchant_smiles": "[OH:3][O:4]C(C)=O", "numbered_atoms": "1 is the centre, 2 leaves it, and 3 or an atom like it attacks, and parts from 4. Protons on N, O, S and halogens are free to move, so the names are of the starting forms.", "total_charge": 0, "method": {"search": "A learned potential (OrbMol-v2), with a correction for the solvent that we fitted to DFT, searched at random for the complexes, intermediates and saddles, with protons passing directly or by way of the other molecules. It kept only paths on which the named etchant breaks the named bond, though a water may bind the centre too, and which leave the cluster's other bonds whole. So an attack by another of the molecules, on another bond or on a capping group may be faster. Most of that search ran on a quicker network that we taught to copy the potential, which then refined the lowest. All structures are closed shells, so no path by way of radicals, or of the solid's own electrons and holes, was searched.", "structures_and_vibrations": "B3LYP-D4 in PySCF, in a C-PCM continuum of water with SMD's radii (but at least 2 Å for metals), then converged the lowest candidates, followed each saddle downhill to both its ends by relaxations in short steps, and gave the vibrations, by differences of its forces. Its basis is def2-SVP on H to F, and def2-TZVP on heavier atoms without the main groups' f functions, with diffuse functions on N, chalcogens and halogens. Every structure, vibration and energy here is from DFT or beyond. ", "energies": "Final energies are single points by PySCF, in the def2-TZVPD basis with density fitting, in SMD's continuum of water at 25 °C, with SMD18's radii for Br and I and at least 2 Å for each metal. Elements past Kr have def2's scalar-relativistic core potentials, and there is no other relativity, no spin–orbit coupling and no counterpoise correction. The second continuum is C-PCM, with 1.2 times the van der Waals radii (1.32 Å for H, and at least 2.4 Å for metals) and no surface tensions. The values in a vacuum are on the same structures. There most ions with two or more negative charges don't bind their last electrons, which only the basis holds in. CCSD(T) is a composite estimate of its basis limit in a vacuum, with ωB97M-V's solvation energy added: Hartree–Fock in quadruple zeta, MP2's correlation extrapolated from triple and quadruple zeta (both by PySCF), and Psi4's DLPNO-CCSD(T) less its local MP2 in triple zeta, with its normal cut-offs, but for a tight one on pairs and looser ones on triples. The bases are jun-cc-pV(n+d)Z for H, B to F and Al to Cl, cc-pwCVnZ for the d block, and aug-cc-pwCVnZ less its highest diffuse shell for the heavier p block, with core potentials from Cu on. The d block's outer cores and the heavier p block's d shells are correlated, and other cores are frozen. On 14 small reactions of ours, the local approximation was 0.014 eV (0.6% of their mean size) from canonical CCSD(T) on average, and at most 0.04 eV (3%), and bound every complex a little too weakly.", "charges_and_bond_orders": "Charges, Wiberg's bond orders (both in intrinsic atomic orbitals) and frontier levels are ωB97M-V's in SMD. Atoms are numbered by their lines in that point's own structure, and angles are in degrees.", "free_energies": "A free energy adds to each method's energy the zero-point and thermal terms of a rigid rotor and harmonic oscillator, with Grimme's free-rotor entropy for soft modes, at 1 mol/L. Each state is the lowest arrangement that was found for it, with no symmetry number or entropy of conformers, so values are for one bond. Changes of conformer and of hydrogen bonds, the moves of protons away from an intermediate's centre or within the reactants' and products' complexes, and a metal's uptake of water are all taken to be fast.", "barriers_and_rates": "The barrier is the largest rise in free energy along the path, from the separate reactants, their complex, or any intermediate that is reached before that rise's top. B3LYP-D4, with estimated thermal terms, judges which minima off the path are so reached. But where such a minimum seemed deep enough to raise the barrier, and its way in lay within about 30 kJ/mol of that top, ωB97M-V at 25 °C settles it for all methods. Every method's barrier is along the path that is lowest by ωB97M-V, which needn't be its own lowest. Rates are Eyring's, with no tunnelling or recrossing. The continuum is that of pure water at 25 °C at every temperature, which is a rough stand-in for a hot or concentrated bath, and its own entropy is counted in the energy. Bringing molecules together costs a gas's entropy here, so a barrier from the separate reactants probably grows too fast with temperature, by roughly 15 kJ/mol in 100 K, and these rates give no reliable activation energy."}, "known_errors": "These calculations missed their check against measurements, in every method. On 31 measured rates of molecules in water, ωB97M-V's barriers are 13 kJ/mol (17%) off on average, which is over a hundredfold in rate. It orders 49 of 53 clearly different pairs of molecules' rates rightly, but its differences are about as far off as the measured ones are large. Against 19 etch rates of Si, Ge and their compounds, each taken as one site's barrier, it's 27 kJ/mol (30%) off, and orders only 16 of 21 clear pairs rightly, so it doesn't predict selectivities. Its 22 activation energies are 30 kJ/mol (51%) too low on average. No molecule tested an oxidation, fluoride's attack on Si, or any bond of Si or Ge but Si–O, and nothing tested HfO₂, ZrO₂, a low-k film or any III–V compound but AlN. For bonds of Ge, ωB97M-V rightly makes SiGe slower than Si in TMAH, but with a barrier 40 kJ/mol (46%) too high. That of Ge in H₂O₂ is 57 (83%) too high, which wrongly makes it slower than Si there, though it really etches far faster. In our oxidations by peroxides, ωB97M-V is on average 14 kJ/mol (about 12% of the barrier) above CCSD(T) at 100 highest saddles whose O–O is over 1.7 Å, by up to 49, but on average level with it at 292 shorter ones. So a barrier with a long O–O is probably too high, and its choice between two mechanisms with unlike O–O lengths is unreliable. The products' complex is the lowest oxidised form that was found, which may lie further steps beyond the last saddle. In our own tests, three new searches in place of the one, with an earlier and less thorough way of following them up, moved 102 barriers by 4 kJ/mol (6%) on average, 13 of them by over 10, and by at most 26. Converging and vibrating the structures again in a triple-zeta basis on every atom moved 21 smaller cases' barriers by 1.2 kJ/mol (1.4%) on average, and by at most 4. The forces leave out the grid's response. Adding it, on a finer grid, moved 34 structures' free energies by 0.3 kJ/mol on average (0.4% of a typical barrier), and by at most 3.", "separate_reactants": {"about": "The zero of every level is the cluster alone at 1 mol/L, and the etchant together with its waters at 1 mol/L, each in the continuum.", "cluster": {"centre": "Ge2", "centre's_charge": 0.73, "centre's_neighbours": [{"atoms": "Ge2–Si3", "group": "SiH₃, which leaves", "length_ang": 2.395, "bond_order": 0.97, "charge": 0.43}, {"atoms": "Ge2–F1", "group": "F", "length_ang": 1.818, "bond_order": 0.58, "charge": -0.61, "hydrogen_bonds_accepted": 0, "angle_from_the_leaving_atom": 105}, {"atoms": "Ge2–H4", "group": "H", "length_ang": 1.538, "bond_order": 0.94, "charge": -0.09, "angle_from_the_leaving_atom": 116}, {"atoms": "Ge2–H5", "group": "H", "length_ang": 1.538, "bond_order": 0.94, "charge": -0.09, "angle_from_the_leaving_atom": 116}], "highest_filled_eV": -10.237, "lowest_empty_eV": 0.957}, "etchant_with_its_waters": {"molecules": "C₂H₄O₃ + 3 H₂O", "highest_filled_eV": -11.032}}, "mechanism": "oxidation in several steps", "lowest_path_found": [{"point": "the reactants' complex", "molecules": "C₂H₄O₃ + GeSiH₅F + 3 H₂O", "free_energy_at_25_C_kJ_per_mol": {"ωB97M-V": 21.2, "PBE0-D3(BJ)": 24.2, "r²SCAN-D4": 23.3, "LC-ωPBE-D3(BJ)": 22.0, "ωB97M-V in C-PCM": 23.4}, "energy_without_thermal_terms_by_ωB97M-V_kJ_per_mol": -33.6, "centre": "Ge2", "centre's_charge": 0.69, "centre's_neighbours": [{"atoms": "Ge2–Si3", "group": "SiH₃, which leaves", "length_ang": 2.39, "bond_order": 0.98, "charge": 0.43}, {"atoms": "Ge2–F1", "group": "F", "length_ang": 1.857, "bond_order": 0.52, "charge": -0.65, "hydrogen_bonds_accepted": 0, "angle_from_the_leaving_atom": 99}, {"atoms": "Ge2–H12", "group": "H", "length_ang": 1.536, "bond_order": 0.94, "charge": -0.09, "angle_from_the_leaving_atom": 118}, {"atoms": "Ge2–H13", "group": "H", "length_ang": 1.531, "bond_order": 0.94, "charge": -0.1, "angle_from_the_leaving_atom": 121}]}, {"point": "saddle 1", "what": "Between the two ends of its descents, Si3–O4 forms.", "unstable_mode_per_cm": "81i", "that_mode_mostly_changes": ["Si3–O4"], "free_energy_at_25_C_kJ_per_mol": {"ωB97M-V": 87.6, "PBE0-D3(BJ)": 83.9, "r²SCAN-D4": 77.4, "LC-ωPBE-D3(BJ)": 91.6, "ωB97M-V in C-PCM": 92.8}, "energy_without_thermal_terms_by_ωB97M-V_kJ_per_mol": 26.7, "centre": "Ge2", "centre's_charge": 0.68, "centre's_neighbours": [{"atoms": "Ge2–Si3", "group": "SiH₃(O), which leaves", "length_ang": 2.403, "bond_order": 0.93, "charge": 0.51}, {"atoms": "Ge2–F1", "group": "F", "length_ang": 1.856, "bond_order": 0.53, "charge": -0.57, "hydrogen_bonds_accepted": 1, "angle_from_the_leaving_atom": 105}, {"atoms": "Ge2–H12", "group": "H", "length_ang": 1.543, "bond_order": 0.94, "charge": -0.09, "angle_from_the_leaving_atom": 117}, {"atoms": "Ge2–H13", "group": "H", "length_ang": 1.54, "bond_order": 0.94, "charge": -0.09, "angle_from_the_leaving_atom": 120}], "other_changing_bonds": [{"atoms": "Si3–O4", "length_ang": 2.291, "bond_order": 0.17}]}, {"point": "intermediate 1", "what": "an intermediate with the bond whole", "molecules": "GeSiC₂H₈O₃F⁻ + H₃O⁺ + 2 H₂O", "free_energy_at_25_C_kJ_per_mol": {"ωB97M-V": 74.9, "PBE0-D3(BJ)": 69.9, "r²SCAN-D4": 58.5, "LC-ωPBE-D3(BJ)": 82.8, "ωB97M-V in C-PCM": 78.2}, "energy_without_thermal_terms_by_ωB97M-V_kJ_per_mol": 17.8, "centre": "Ge2", "centre's_charge": 0.6, "centre's_neighbours": [{"atoms": "Ge2–Si3", "group": "SiH₃(O), which leaves", "length_ang": 2.405, "bond_order": 0.88, "charge": 0.6}, {"atoms": "Ge2–F1", "group": "F", "length_ang": 1.868, "bond_order": 0.5, "charge": -0.58, "hydrogen_bonds_accepted": 1, "angle_from_the_leaving_atom": 119}, {"atoms": "Ge2–H12", "group": "H", "length_ang": 1.546, "bond_order": 0.95, "charge": -0.1, "angle_from_the_leaving_atom": 116}, {"atoms": "Ge2–H13", "group": "H", "length_ang": 1.547, "bond_order": 0.95, "charge": -0.1, "angle_from_the_leaving_atom": 113}], "imaginary_modes_counted_as_real_per_cm": ["6i"]}, {"point": "saddle 2", "what": "Between the two ends of its descents, Ge2–O4 forms, Ge2–Si3 breaks, O4–O5 breaks and H26 moves from O11 to O8.", "unstable_mode_per_cm": "461i", "that_mode_mostly_changes": ["O4–O5", "Ge2–O4"], "free_energy_at_25_C_kJ_per_mol": {"ωB97M-V": 91.7, "PBE0-D3(BJ)": 78.0, "r²SCAN-D4": 49.3, "LC-ωPBE-D3(BJ)": 112.2, "ωB97M-V in C-PCM": 95.3}, "energy_without_thermal_terms_by_ωB97M-V_kJ_per_mol": 38.1, "centre": "Ge2", "centre's_charge": 0.58, "centre's_neighbours": [{"atoms": "Ge2–Si3", "group": "SiH₃(O), which leaves", "length_ang": 2.468, "bond_order": 0.72, "charge": 0.7}, {"atoms": "Ge2–F1", "group": "F", "length_ang": 1.873, "bond_order": 0.49, "charge": -0.58, "hydrogen_bonds_accepted": 1, "angle_from_the_leaving_atom": 126}, {"atoms": "Ge2–O4", "group": "O(O)(Si)", "length_ang": 2.689, "bond_order": 0.15, "charge": -0.55, "hydrogen_bonds_accepted": 1, "angle_from_the_leaving_atom": 41}, {"atoms": "Ge2–H12", "group": "H", "length_ang": 1.549, "bond_order": 0.94, "charge": -0.1, "angle_from_the_leaving_atom": 113}, {"atoms": "Ge2–H13", "group": "H", "length_ang": 1.55, "bond_order": 0.94, "charge": -0.1, "angle_from_the_leaving_atom": 109}], "other_changing_bonds": [{"atoms": "Si3–O4", "length_ang": 1.799, "bond_order": 0.45}, {"atoms": "O4–O5", "length_ang": 1.592, "bond_order": 0.79}]}, {"point": "the products' complex", "molecules": "GeSiH₇O₂F + C₂H₄O₂ + 2 H₂O", "free_energy_at_25_C_kJ_per_mol": {"ωB97M-V": -429.2, "PBE0-D3(BJ)": -408.3, "r²SCAN-D4": -416.2, "LC-ωPBE-D3(BJ)": -423.1, "ωB97M-V in C-PCM": -426.4}, "energy_without_thermal_terms_by_ωB97M-V_kJ_per_mol": -491.8, "centre": "Ge2", "centre's_charge": 1.21, "centre's_neighbours": [{"atoms": "Ge2–Si3", "group": "SiH₃(O), which leaves", "length_ang": 3.17, "bond_order": 0, "charge": 1.01}, {"atoms": "Ge2–F1", "group": "F", "length_ang": 1.829, "bond_order": 0.54, "charge": -0.63, "hydrogen_bonds_accepted": 0}, {"atoms": "Ge2–O4", "group": "O(Si)", "length_ang": 1.803, "bond_order": 0.71, "charge": -0.96, "hydrogen_bonds_accepted": 1}, {"atoms": "Ge2–O11", "group": "OH₂", "length_ang": 2.48, "bond_order": 0.17, "charge": -0.72, "hydrogen_bonds_accepted": 1}, {"atoms": "Ge2–H12", "group": "H", "length_ang": 1.517, "bond_order": 0.92, "charge": -0.08}, {"atoms": "Ge2–H13", "group": "H", "length_ang": 1.521, "bond_order": 0.91, "charge": -0.09}]}], "barrier": {"at_25_C_kJ_per_mol": {"ωB97M-V": 91.7, "PBE0-D3(BJ)": 83.9, "r²SCAN-D4": 77.4, "LC-ωPBE-D3(BJ)": 112.2, "ωB97M-V in C-PCM": 95.3}, "range_over_the_methods_kJ_per_mol": 34.8, "that_range_as_percent_of_ωB97M-V's_barrier": 38, "by_ωB97M-V_it_runs": "from the separate reactants to saddle 2", "its_parts_by_ωB97M-V_kJ_per_mol": {"energy_in_a_vacuum": 27.6, "the_continuum": 10.5, "zero_point_energy": 1.2, "thermal_enthalpy": -1.1, "minus_T_times_entropy": 53.5}, "the_same_rise_by_the_structures'_B3LYP-D4_kJ_per_mol": 77.5}, "rates": [{"celsius": 25, "barrier_by_ωB97M-V_kJ_per_mol": 91.7, "log10_of_the_rate_per_second_with_1_mol_per_L_of_etchant": {"ωB97M-V": -3.3, "PBE0-D3(BJ)": -1.9, "r²SCAN-D4": -0.8, "LC-ωPBE-D3(BJ)": -6.9, "ωB97M-V in C-PCM": -3.9}, "log10_of_the_dilute_rate_constant_from_the_separate_reactants_by_ωB97M-V_L_per_mol_s": -3.3}, {"celsius": 80, "barrier_by_ωB97M-V_kJ_per_mol": 101.9, "log10_of_the_rate_per_second_with_1_mol_per_L_of_etchant": {"ωB97M-V": -2.2, "PBE0-D3(BJ)": -1.2, "r²SCAN-D4": -0.2, "LC-ωPBE-D3(BJ)": -5.2, "ωB97M-V in C-PCM": -2.7}}], "other_minima": [{"point": "intermediate 2", "what": "an adduct", "molecules": "C₂H₄O₃ + GeSiH₇OF + 2 H₂O", "free_energy_at_25_C_kJ_per_mol": {"ωB97M-V": 20.0, "PBE0-D3(BJ)": 24.8, "r²SCAN-D4": 19.0, "LC-ωPBE-D3(BJ)": 23.3, "ωB97M-V in C-PCM": 19.2}, "energy_without_thermal_terms_by_ωB97M-V_kJ_per_mol": -33.6, "centre": "Ge2", "centre's_charge": 0.68, "centre's_neighbours": [{"atoms": "Ge2–Si3", "group": "SiH₃, which leaves", "length_ang": 2.386, "bond_order": 0.98, "charge": 0.43}, {"atoms": "Ge2–F1", "group": "F", "length_ang": 1.913, "bond_order": 0.45, "charge": -0.63, "hydrogen_bonds_accepted": 1, "angle_from_the_leaving_atom": 95}, {"atoms": "Ge2–O9", "group": "OH₂", "length_ang": 2.397, "bond_order": 0.21, "charge": -0.74, "hydrogen_bonds_accepted": 0, "angle_from_the_leaving_atom": 90}, {"atoms": "Ge2–H12", "group": "H", "length_ang": 1.534, "bond_order": 0.94, "charge": -0.09, "angle_from_the_leaving_atom": 120}, {"atoms": "Ge2–H13", "group": "H", "length_ang": 1.53, "bond_order": 0.94, "charge": -0.09, "angle_from_the_leaving_atom": 122}], "imaginary_modes_counted_as_real_per_cm": ["16i"]}], "net_reaction": {"about": "That bond's reaction with the neutral reagent, between separate molecules in the continuum with no explicit water, each at 1 mol/L but for water, which is pure. The path's own products may differ from these, as by taking up water. Against eight measured equilibria, ωB97M-V's net reactions are 28 kJ/mol (109%) too favourable for the four in which HF replaces a borate's OH, and 6 (47%) off on average for the rest.", "smiles": "CC(=O)OO + [F][GeH2][SiH3] >> CC(=O)O + [F][GeH2][O][SiH3]", "free_energy_at_25_C_kJ_per_mol": {"ωB97M-V": -450.1, "PBE0-D3(BJ)": -427.1, "r²SCAN-D4": -432.0, "LC-ωPBE-D3(BJ)": -445.0, "CCSD(T)": -456.2, "ωB97M-V in C-PCM": -445.5}, "energy_without_thermal_terms_by_ωB97M-V_kJ_per_mol": -456.9}, "other_saddles_or_held_points": {"about": "These are the structures' own B3LYP-D4 energies, with no thermal terms, above the reactants' complex. None is on the paths above.", "list": [{"between": ["the reactants' complex", "intermediate 2"], "is_a_saddle": false, "energy_kJ_per_mol": 13.5, "changing_bonds_ang": ["Ge–O 3.46"]}, {"between": ["the reactants' complex", "an adduct"], "is_a_saddle": true, "energy_kJ_per_mol": 54.0, "changing_bonds_ang": ["Ge–O 2.09", "O–H 2.56"]}, {"between": ["the reactants' complex", "the products' complex"], "is_a_saddle": true, "energy_kJ_per_mol": 73.5, "changing_bonds_ang": ["Ge–Si 2.51", "Ge–O 2.50", "Si–O 1.84", "O–O 1.59", "O–H 1.31", "O–H 1.12"]}, {"between": ["an adduct", "a side reaction's product"], "is_a_saddle": true, "energy_kJ_per_mol": 113.3, "changing_bonds_ang": ["Ge–H 1.63", "O–O 1.74", "O–H 1.62", "O–H 1.37", "O–H 1.09"]}]}, "starts_in_the_search": 8262, "series": ["Ge–SiH₃, with H or F on the centre, in which what changes is the number of F groups on the centre", "GeH₂F–SiH₃ with each etchant"], "structures_ang": {"the separate cluster": ["F 1.905 1.291 0.300", "Ge 0.145 0.964 0.619", "Si -0.327 -1.035 -0.613", "H 0.090 0.849 2.152", "H -0.542 2.247 0.121", "H -0.121 -0.777 -2.059", "H 0.587 -2.111 -0.156", "H -1.736 -1.428 -0.363"], "the reactants' complex": ["F -1.072 1.177 3.381", "Ge 0.095 1.073 1.940", "Si -0.774 2.885 0.647", "O 0.224 0.044 -2.066", "O -1.065 0.256 -1.488", "C -1.614 -0.867 -0.972", "C -2.950 -0.562 -0.367", "O -1.069 -1.951 -0.985", "O 1.518 -2.940 -1.385", "O 1.744 0.737 -0.045", "O 3.042 -1.547 0.402", "H 1.424 1.281 2.682", "H -0.162 -0.377 1.519", "H -2.201 2.623 0.337", "H -0.012 3.093 -0.605", "H -0.686 4.113 1.480", "H 1.838 -2.760 -2.282", "H -3.609 -1.430 -0.496", "H -2.794 -0.394 0.711", "H -3.399 0.340 -0.802", "H 0.637 -2.507 -1.340", "H 2.368 1.465 -0.192", "H 2.294 -0.069 0.173", "H 0.838 0.338 -1.316", "H 2.515 -2.112 -0.220", "H 2.867 -1.908 1.285"], "saddle 1": ["F -2.960 -0.204 -0.263", "Ge -2.198 -1.755 -0.940", "Si -0.732 -2.541 0.795", "O 0.358 -0.684 0.014", "O 1.491 -0.483 0.872", "C 1.447 0.618 1.604", "C 2.632 0.746 2.512", "O 0.542 1.450 1.551", "O 1.172 0.182 -2.340", "O -1.434 1.883 -0.035", "O -0.505 2.242 -2.335", "H -3.477 -2.575 -1.208", "H -1.616 -1.234 -2.268", "H -1.547 -3.739 1.243", "H -0.695 -1.739 2.040", "H 0.525 -3.197 0.368", "H 0.960 -0.489 -3.005", "H 3.333 -0.089 2.391", "H 3.138 1.699 2.296", "H 2.270 0.782 3.551", "H 0.876 -0.210 -1.461", "H -2.046 1.099 -0.106", "H -1.048 2.068 -1.000", "H -0.652 1.605 0.557", "H 0.161 1.498 -2.428", "H 0.002 3.067 -2.405"], "intermediate 1": ["F -0.466 1.185 -2.598", "Ge -1.428 2.348 -1.498", "Si -1.678 1.819 0.835", "O -0.446 0.396 0.456", "O -0.265 -0.442 1.630", "C -0.329 -1.742 1.363", "C -0.197 -2.575 2.602", "O -0.475 -2.204 0.237", "O 2.165 1.111 0.041", "O 2.700 -0.836 -1.710", "O 0.250 -1.230 -2.063", "H -0.696 3.672 -1.815", "H -2.777 2.351 -2.256", "H -0.769 2.366 1.880", "H -2.703 0.840 1.290", "H -2.628 3.053 0.788", "H 2.188 1.983 -0.381", "H -1.101 -3.197 2.695", "H 0.666 -3.246 2.478", "H -0.072 -1.959 3.500", "H 1.203 0.917 0.180", "H 1.293 -1.129 -1.945", "H 2.621 -0.103 -1.034", "H 3.145 -1.570 -1.257", "H -0.092 -0.309 -2.260", "H -0.110 -1.502 -1.157"], "saddle 2": ["F -0.493 1.077 -2.693", "Ge -1.373 2.224 -1.503", "Si -1.697 1.843 0.913", "O -0.598 0.509 0.416", "O -0.239 -0.443 1.641", "C -0.326 -1.718 1.339", "C -0.122 -2.606 2.537", "O -0.556 -2.163 0.215", "O 2.082 1.192 0.034", "O 2.712 -0.831 -1.605", "O 0.285 -1.284 -2.064", "H -0.612 3.538 -1.809", "H -2.755 2.284 -2.203", "H -0.844 2.379 2.010", "H -2.825 1.002 1.401", "H -2.495 3.142 0.628", "H 2.127 2.051 -0.414", "H -1.072 -3.128 2.734", "H 0.639 -3.361 2.290", "H 0.176 -2.040 3.428", "H 1.119 1.015 0.148", "H 1.315 -1.156 -1.894", "H 2.596 -0.069 -0.970", "H 3.144 -1.538 -1.099", "H -0.069 -0.379 -2.310", "H -0.121 -1.539 -1.169"], "the products' complex": ["F -0.961 3.476 -2.343", "Ge -0.190 2.702 -0.876", "Si -1.886 0.053 -1.266", "O -0.522 0.987 -1.320", "O -0.490 -0.525 1.878", "C -0.253 -1.713 1.648", "C -1.208 -2.814 2.008", "O 0.840 -2.130 1.046", "O 2.547 -0.365 0.225", "O 1.742 -0.216 -2.396", "O 0.888 1.653 1.096", "H 1.266 3.051 -1.120", "H -1.113 3.235 0.209", "H -2.772 0.495 -0.162", "H -1.469 -1.353 -1.063", "H -2.624 0.161 -2.549", "H 1.477 -1.380 0.757", "H -1.984 -2.445 2.688", "H -1.680 -3.175 1.079", "H -0.668 -3.660 2.456", "H 2.173 0.483 0.551", "H 0.923 0.250 -2.114", "H 2.208 0.417 -2.964", "H 2.389 -0.333 -0.750", "H 0.362 0.886 1.442", "H 1.006 2.262 1.842"], "intermediate 2": ["F 1.552 -3.118 1.095", "Ge -0.080 -2.433 0.369", "Si -0.202 -0.590 1.880", "O 0.039 0.446 -1.232", "O -0.350 1.806 -1.007", "C -1.684 1.942 -0.983", "C -2.076 3.372 -0.765", "O -2.454 1.010 -1.127", "O -2.113 -1.716 -0.680", "O 2.625 0.599 -0.957", "O 3.619 -1.541 0.399", "H -0.916 -3.694 0.626", "H 0.449 -2.273 -1.057", "H 1.039 0.214 1.772", "H -0.286 -1.138 3.260", "H -1.384 0.268 1.633", "H -2.892 -1.891 -0.128", "H -1.205 4.021 -0.617", "H -2.649 3.709 -1.643", "H -2.737 3.418 0.113", "H -2.143 -0.749 -0.868", "H 2.978 -0.170 -0.435", "H 2.862 1.385 -0.440", "H 1.047 0.528 -1.116", "H 2.896 -2.141 0.697", "H 4.068 -1.265 1.212"]}, "run_times": ["search by a learned potential (OrbMol-v2) plus a model of solvation (26 atoms): 726 s on 32 vCPUs (AMD EPYC).", "convergence of saddles, with the descents to their ends, by B3LYP-D4 in C-PCM water, in PySCF, 11 runs (26 atoms): 108 to 1,117 s each on 8 vCPUs (AMD EPYC, Intel Xeon).", "relaxation of the lowest candidates by B3LYP-D4 in C-PCM water, in PySCF, 4 runs (26 atoms): 487 to 592 s each on 8 vCPUs (AMD EPYC).", "vibrations by B3LYP-D4 in C-PCM water, in PySCF, 7 runs (18 to 26 atoms): 214 to 1,076 s each on 16 vCPUs (AMD EPYC, Intel Xeon).", "def2-TZVPD single points in PySCF, in four functionals in SMD water, and in ωB97M-V also in C-PCM and a vacuum, 14 runs (8 to 26 atoms): 44 to 1,389 s each on 4 vCPUs (AMD EPYC, Intel Xeon).", "search by a learned potential (OrbMol-v2) plus a model of solvation, 4 runs (8 to 9 atoms): 15 to 279 s each on 4 vCPUs (AMD EPYC).", "relaxation of the lowest candidates by B3LYP-D4 in C-PCM water, in PySCF, 5 runs (8 to 18 atoms): 30 to 246 s each on 4 vCPUs (AMD EPYC).", "vibrations by B3LYP-D4 in C-PCM water, in PySCF, 4 runs (8 to 9 atoms): 50 to 92 s each on 4 vCPUs (AMD EPYC, Intel Xeon).", "search by a learned potential (OrbMol-v2) plus a model of solvation (18 atoms): 634 s on 16 vCPUs (AMD EPYC)."]}